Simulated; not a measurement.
{"material": "amorphous Zr₂Al₂O₇", "defect": "Si in place of Al", "method": "These results are calculated by density functional theory, in the hybrid HSE06 unless a key names another functional. The film is modelled by 6 periodic cells, with no surface, which were chosen from 8 for a low energy and a wide gap. First the learned potential PET-MAD-S 1.6 quenched them from the melt at about 60 K/ps, with springs to keep hot anions from pairing. r²SCAN then aged each by keeping whichever of over 100 local disturbances lowered it, and r²SCAN+rVV10 relaxed it to zero stress. Plain r²SCAN then relaxed its atoms once more. Each site is a random Al atom of a cell. The film only relaxes about the defect, and isn't melted or annealed with it, so an impurity that was there during growth may be bonded otherwise. Our plane-wave PAW DFT code relaxed each charge at fixed volume and spin, first in r²SCAN (500 eV) from distorted starts and from the neighbouring charges' structures, and then in HSE06 (450 eV) from the best of those, at Γ. Spin–orbit coupling and zero-point motion are left out. Charged cells have Kumagai and Oba's correction, and vertical levels that of Gake et al., both in our own code, with the film's dielectric constants from perturbation theory in r²SCAN, at Γ in one to three of its cells.", "known_error": "In our tests, mostly on vacancies, H and main-group guests in oxides and nitrides, a site's thermodynamic level in HSE06 moved by 0.05 eV in VASP at the same structures (root mean square), by 0.2 in a cell four times as large, and by 0.2 with 60% more starts, which moved a mean of six sites by 0.1. Most hardly moved, and a few by 1 eV or more. Those starts moved HSE06's vertical levels by 0.4 eV, and formation energies in both HSE06 and r²SCAN by 0.2, apart from two sites in Si₃N₄. Where we compared them, HSE06's gaps of such cells lay from about 1.5 eV under measured ones (SiO₂ and AlN) to about 1 over (Nb₂O₅), so whether a level near an edge is in a real film's gap isn't settled.", "check_against_measurements": "In HSE06, eleven vertical levels in amorphous oxides were 0.9 eV from measured absorption, photoemission and detrapping energies (root mean square), which misses our bar of 0.6, though an absorption also has the attraction that these leave out. The error in a change was 1.2 eV, against 2.1 for predicting none. HSE06's thermodynamic levels in two silicate glasses failed against redox potentials in melts: under 80% of pairs were in order, and changes were worse than predicting none. A melt compensates each charge and these cells don't, and the errors follow the defect's charge, by about 1 eV for each unit.", "definitions": "A level is the Fermi level at which two relaxed charges are equal in energy, whatever barrier lies between them. A vertical level keeps the atoms of its first charge, and has no attraction between electron and hole. Each method's edges are its own highest filled and lowest empty levels of the same cell with nothing added. They can be tail states, and they and the film's own traps can lie on the miscoordinated atoms that a fast quench leaves. U is the level at which a charge gains an electron less that at which it loses one. It is given only at sites where every carrier is on or beside the defect, and the spin on the Si changes in both steps with no bond between anions made or broken, so its mean needn't be the difference of the mean levels. A carrier counts as spread if under about half of it lies in a sphere of 15 atoms' volume. So small a cell can't hold a shallow, hydrogen-like state. A state with no unpaired electron is spin-restricted. Each method has its own state of each charge, which is the lowest that it found, except that one with a spread carrier has to be 0.7 eV lower to count, and one with a carrier trapped elsewhere 0.5 eV. Charges that weren't tried can be lower, as the film itself can trap further carriers. A bond is any contact within 0.45 Å of the covalent radii's sum that no third atom bridges at over 80°. Formation energies have the Fermi level at the method's own valence edge, and exchange atoms with Si and fcc Al. They leave out what the glass itself gained, where undoing the defect shows a gain. If the Si held all the change, its formal valence would be the charge plus 3. An atom's spin or share is that in its Voronoi cell.", "charges_tried": ["+1", "0", "−1"], "site": "2 of 6", "place_angstrom": [6.37, 8.73, 8.16], "bonds_of_the_Al_that_was_there_in_r2scan": "O at 1.74, O at 1.75, O at 1.78, O at 1.79 Å", "the_host_cells_atoms_by_number_of_bonds_in_r2scan": {"Al": {"4": 7, "5": 10, "6": 3}, "O": {"2": 1, "3": 44, "4": 24, "5": 1}, "Zr": {"5": 1, "6": 4, "7": 10, "8": 5}}, "structure_before_relaxing_made_from_the_r2scan_host": {"lattice_angstrom": [[10.906, -0.056, -0.169], [-0.057, 10.584, 0.031], [-0.17, 0.031, 10.558]], "positions_angstrom": {"Al1": [3.55, 3.93, 9.39], "Al2": [6.1, 5.06, 1.66], "Al3": [2.34, 6.41, 5.36], "Al4": [7.37, 2.56, -0.12], "Al5": [3.26, 8.27, 7.89], "Al6": [9.19, 10.02, 7.3], "Al7": [7.34, 7.09, 10.39], "Al8": [6.21, 3.18, 7.43], "Al9": [3.85, 9.82, 2.45], "Al10": [1.69, 1.82, 9.35], "Al11": [5.55, 7.2, 3.31], "Al12": [10.15, 10.46, 10.35], "Al13": [8.52, 5.2, 7.94], "Al14": [10.39, 1.71, 5.35], "Al15": [9.75, 10.48, 2.83], "Al16": [2.32, 9.44, 0.17], "Al17": [3.51, 9.02, 5.2], "Al18": [0.51, 7.87, 9.12], "Al19": [1.7, 11.08, 6.83], "O20": [8.63, 7.05, 11.61], "O21": [9.28, 9.27, 5.56], "O22": [7.06, 4.76, 7.01], "O23": [3.32, 0.02, 4.25], "O24": [10.43, 8.75, 7.73], "O25": [4.67, 5.93, 2.3], "O26": [8.99, 6.41, 6.73], "O27": [6.18, 1.02, -0.25], "O28": [7.41, 1.8, 1.68], "O29": [6.36, 7.21, 7.3], "O30": [5.49, 0.22, 2.3], "O31": [6.04, 6.27, 0.26], "O32": [1.94, 3.55, 8.69], "O33": [9.99, 4.17, 8.03], "O34": [9.24, 3.93, 2.27], "O35": [2.39, 9.46, 6.8], "O36": [4.09, 9.04, 0.71], "O37": [6.7, 1.2, 4.71], "O38": [6.93, 7.88, 4.49], "O39": [4.21, 8.38, 3.57], "O40": [0.64, 4.02, 0.69], "O41": [9.15, 10.62, 1.08], "O42": [0.5, 9.16, -0.08], "O43": [4.7, 9.33, 8.39], "O44": [0.96, 0.86, 5.25], "O45": [6.14, 3.69, 0.49], "O46": [4.06, 6.75, 8.67], "O47": [0.84, 3.34, 3.15], "O48": [7.54, 2.78, 8.6], "O49": [1.65, 8.02, 4.74], "O50": [10.92, 3.38, 5.59], "O51": [9.26, 1.2, 6.61], "O52": [9.32, 6.59, 4.29], "O53": [0.67, 1.4, 7.9], "O54": [0.88, 6.72, 7.64], "O55": [3.35, 5.02, 0.09], "O56": [2.49, 0.24, 9.57], "O57": [-0.05, 6.53, 10.08], "O58": [3.41, 3.38, 2.35], "O59": [6.54, 8.3, 1.95], "O60": [11.32, 0.77, 2.28], "O61": [11.07, 1.51, 10.19], "O62": [7.11, 5.95, 2.95], "O63": [2.27, 8.2, 9.41], "O64": [4.89, 4.11, 8.3], "O65": [5.38, 5.88, 4.95], "O66": [2.07, 9.42, 2.02], "O67": [2.35, 6.92, 1.37], "O68": [2.64, 5.55, 3.83], "O69": [3.66, 2.33, 10.12], "O70": [8.97, 2.99, 10.47], "O71": [9.2, 0.17, 8.93], "O72": [9.46, 1.5, 3.8], "O73": [3.62, 7.45, 6.23], "O74": [7.02, 8.71, 9.83], "O75": [3.27, 2.56, 4.76], "O76": [5.43, 3.31, 5.74], "O77": [3.28, 1.29, 7.22], "O78": [8.42, 4.11, 4.71], "O79": [0.2, 5.95, 2.46], "O80": [8.19, 5.76, 9.53], "O81": [10.3, 8.76, 2.85], "O82": [5.84, 3.52, 2.98], "O83": [8.05, 9.89, 3.18], "O84": [5.15, 9.82, 5.7], "O85": [5.7, 1.45, 7.48], "O86": [7.44, 9.72, 7.21], "O87": [2.92, 5.02, 6.4], "O88": [0.59, 5.84, 5.43], "O89": [3.26, 0.96, 1.84], "Zr90": [4.24, 4.26, 4.19], "Zr91": [4.08, 6.97, 0.2], "Zr92": [8.42, 7.77, 2.87], "Zr93": [4.92, 5.83, 7.11], "Zr94": [7.63, 2.58, 3.56], "Zr95": [2.12, 1.52, 3.42], "Zr96": [1.18, 7.86, 2.78], "Zr97": [10.49, 2.47, 1.46], "Zr98": [7.51, 5.91, 5.24], "Zr99": [4.69, 1.32, 5.65], "Zr100": [6.97, 10.15, 1.22], "Zr101": [7.13, 9.82, 5.18], "Zr102": [10.48, 7.59, 5.98], "Zr103": [9.57, 2.16, 8.51], "Zr104": [4.47, 0.68, 8.89], "Zr105": [0.96, 4.65, 7.22], "Zr106": [4.93, 2.12, 1.46], "Zr107": [10.36, 4.63, 3.93], "Zr108": [2.13, 4.92, 1.82], "Zr109": [9.77, 5.38, 10.95], "Si110": [6.37, 8.73, 8.16]}}, "gap_in_hse06_ev": 5.45, "gap_in_r2scan_ev": 4.21, "levels": [{"charges": "+1/0", "above_valence_edge_in_hse06_ev": 4.59, "below_conduction_edge_in_hse06_ev": 0.85, "above_valence_edge_in_r2scan_ev": 3.73, "notes_on_hse06": ["Here a carrier lies mainly on the film's atoms beyond the defect's first neighbours at charge 0, in a trap that the film has anyway or that the defect made."]}, {"charges": "0/−1", "above_valence_edge_in_hse06_ev": 4.09, "below_conduction_edge_in_hse06_ev": 1.36, "above_valence_edge_in_r2scan_ev": 3.21, "notes_on_hse06": ["Here a carrier lies mainly on the film's atoms beyond the defect's first neighbours at charge 0, in a trap that the film has anyway or that the defect made."]}, {"charges": "+1/−1", "above_valence_edge_in_hse06_ev": 4.34, "below_conduction_edge_in_hse06_ev": 1.11, "above_valence_edge_in_r2scan_ev": 3.47}], "vertical_levels": [{"from_charge": "−1", "to_charge": "0", "above_valence_edge_in_hse06_ev": 1.06, "below_conduction_edge_in_hse06_ev": 4.39}], "states_in_hse06": [{"charge": "+1", "unpaired_electrons": 0, "lowest_of_the_charges_tried_at_fermi_levels": "below 4.34 eV", "formation_energy_in_r2scan_ev": -2.01, "correction_included_in_hse06_ev": 0.12, "bonds_of_the_added_Si": "O at 1.59, O at 1.61, O at 1.64, O at 1.69 Å", "unpaired_electrons_tried_in_either_method": [0], "starts": {"HSE06": 1, "r²SCAN": 10}, "largest_force_ev_per_angstrom": 0.039, "relaxed_positions_of_atoms_that_moved_over_0.15_angstrom": {"Al11": [5.41, 7.0, 3.49], "Al13": [8.37, 5.0, 8.05], "O20": [8.71, 6.9, 11.68], "O21": [9.13, 9.2, 5.64], "O22": [6.88, 4.89, 7.0], "O25": [4.58, 5.8, 2.37], "O26": [8.91, 6.28, 6.82], "O29": [6.26, 7.37, 7.04], "O38": [6.86, 7.91, 4.35], "O41": [9.25, 10.78, 1.13], "O43": [4.85, 9.3, 8.32], "O48": [7.58, 3.06, 8.53], "O49": [1.79, 8.03, 4.6], "O59": [7.05, 8.45, 1.36], "O74": [7.14, 8.43, 9.37], "Zr100": [7.11, 10.4, 1.22], "Zr102": [10.31, 7.49, 6.1], "Si110": [6.38, 8.66, 7.99]}}, {"charge": "0", "unpaired_electrons": 1, "carriers": "some trapped elsewhere in the film", "formation_energy_in_r2scan_ev": 1.72, "bonds_of_the_added_Si": "O at 1.59, O at 1.61, O at 1.64, O at 1.68 Å", "atoms_with_most_spin": [{"atom": "Zr106", "spin": 0.29, "from_the_added_atom_angstrom": 6.1, "bonds": "O at 2.06, O at 2.15, O at 2.19, O at 2.24, O at 2.26, O at 2.39, O at 2.41, O at 2.60 Å"}, {"atom": "Zr99", "spin": 0.17, "from_the_added_atom_angstrom": 4.4, "bonds": "O at 2.12, O at 2.12, O at 2.12, O at 2.13, O at 2.18, O at 2.24, O at 2.29 Å"}], "other_minima": [{"uncorrected_energy_over_this_in_hse06_ev": 1.4, "unpaired_electrons": 1, "carriers": "on or beside the defect"}, {"uncorrected_energy_over_this_in_hse06_ev": 1.56, "unpaired_electrons": 1, "carriers": "on or beside the defect"}], "unpaired_electrons_tried_in_either_method": [1], "starts": {"HSE06": 3, "r²SCAN": 20}, "largest_force_ev_per_angstrom": 0.02, "relaxed_positions_of_atoms_that_moved_over_0.15_angstrom": {"Al4": [7.36, 2.69, -0.24], "Al11": [5.39, 7.01, 3.48], "Al13": [8.37, 4.96, 8.03], "O20": [8.74, 6.88, 11.67], "O21": [9.14, 9.19, 5.64], "O22": [6.87, 4.9, 6.98], "O26": [8.92, 6.26, 6.81], "O27": [6.34, 1.09, -0.35], "O29": [6.27, 7.39, 6.97], "O38": [6.84, 7.93, 4.33], "O41": [9.29, 10.82, 1.15], "O43": [4.88, 9.3, 8.31], "O48": [7.59, 3.09, 8.5], "O49": [1.78, 8.02, 4.62], "O59": [7.11, 8.47, 1.29], "O62": [7.01, 6.09, 2.89], "O74": [7.2, 8.37, 9.3], "O75": [3.12, 2.59, 4.92], "O82": [5.92, 3.7, 2.94], "Zr100": [7.14, 10.42, 1.22], "Zr102": [10.32, 7.47, 6.09], "Zr103": [9.73, 2.13, 8.52], "Si110": [6.39, 8.65, 7.96]}}, {"charge": "−1", "unpaired_electrons": 0, "carriers": "on or beside the defect", "lowest_of_the_charges_tried_at_fermi_levels": "above 4.34 eV", "formation_energy_in_r2scan_ev": 4.93, "correction_included_in_hse06_ev": 0.02, "bonds_of_the_added_Si": "O at 1.65, O at 1.67, O at 1.76, Al at 2.51 Å", "other_minima": [{"uncorrected_energy_over_this_in_hse06_ev": 0.66, "unpaired_electrons": 2, "carriers": "some trapped elsewhere in the film"}], "unpaired_electrons_tried_in_either_method": [0, 2], "starts": {"HSE06": 2, "r²SCAN": 35}, "largest_force_ev_per_angstrom": 0.042, "relaxed_positions_of_atoms_that_moved_over_0.15_angstrom": {"Al2": [6.42, 5.49, 1.4], "Al7": [7.46, 7.27, 10.09], "Al10": [1.61, 1.75, 9.19], "Al12": [9.61, 9.84, 10.51], "Al14": [10.4, 1.61, 5.48], "Al17": [3.67, 9.06, 5.23], "O20": [8.15, 6.35, 11.69], "O23": [3.35, 0.07, 4.39], "O25": [4.81, 6.09, 2.05], "O27": [6.36, 0.93, -0.26], "O29": [6.23, 7.25, 6.99], "O31": [6.06, 6.54, -0.04], "O32": [2.04, 3.43, 8.64], "O34": [9.29, 3.68, 2.36], "O37": [6.79, 1.21, 4.84], "O41": [9.26, 10.99, 1.18], "O43": [4.91, 9.21, 8.36], "O45": [6.32, 3.85, 0.68], "O49": [1.37, 7.92, 4.73], "O53": [0.68, 1.28, 7.78], "O57": [-0.16, 6.64, 10.22], "O61": [11.1, 1.73, 10.05], "O62": [7.03, 5.95, 3.09], "O69": [4.01, 2.34, 10.18], "O72": [9.43, 1.38, 3.97], "O74": [8.22, 8.77, 10.93], "O76": [5.31, 3.37, 5.91], "O80": [8.31, 5.82, 9.37], "O81": [10.23, 8.76, 2.61], "O82": [5.75, 3.18, 3.29], "O86": [7.41, 9.54, 7.28], "Zr92": [8.34, 7.71, 2.68], "Zr93": [4.83, 5.73, 7.03], "Zr97": [10.6, 2.37, 1.36], "Zr100": [7.06, 10.25, 1.37], "Zr103": [9.56, 2.05, 8.62], "Zr106": [4.99, 2.17, 1.6], "Si110": [6.46, 8.44, 8.11]}}]}